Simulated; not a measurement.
{"formula": "PbMoO4", "space_group": "I4_1/a", "property": "relaxed structure and ground state", "method": {"name": "PBE+D3", "program": "dft", "in_general": "The crystal is relaxed with density functional theory in a plane-wave PAW code, using PBE+D3, with spin. That is PBE, a GGA functional, with the D3(BJ) correction for dispersion forces. DFT starts from a learned potential's guess (PET-MAD or PET-OMat) where that lies near the starting structure, and from the starting structure too where the guess goes far. A few collinear magnetic orders are tried wherever a moment survives, and the relaxation keeps the starting symmetry unless such an order lowers it. All this is at 0 K, for perfectly ordered crystals, without zero-point energy, spin–orbit coupling or a Hubbard U.", "caveats": ["Spin–orbit coupling, which is left out, may narrow this gap. In our tests on 186 insulators with lead, pooled over methods from PBE and r²SCAN to hybrids and G₀W₀, it took 0.3 eV off the gap in the median, and up to 1.4."]}, "caution": "Some of these results are doubtful; see the notes after them.", "values": {"volume_Å3_per_atom": 15.12, "density_g_per_cm3": 6.72, "formation_energy_eV_per_atom": -1.863, "band_gap_eV": 2.7, "least_direct_gap_eV": 2.82, "magnetic_order": "none"}, "structure": {"origin_choice": 2, "cell": {"a": 5.463, "c": 12.155}, "sites": [["Pb", "4a", 0, 0.25, 0.125], ["Mo", "4b", 0, 0.25, 0.625], ["O", "16f", 0.138, 0.0153, 0.706]], "relaxed_in": "PBE+D3", "starting_structure": "a measured one from the Crystallography Open Database", "before_relaxation": {"space_group": "I4_1/a", "origin_choice": 2, "cell": {"a": 5.431, "c": 12.106}, "sites": [["Pb", "4a", 0, 0.25, 0.125], ["Mo", "4b", 0, 0.25, 0.625], ["O", "16f", 0.1366, 0.0148, 0.7061]]}}, "measured": ["Measured at an unlisted temperature: a = 5.431 Å and c = 12.106 Å (Leciejewicz, Zeitschrift für Kristallographie 121, 158, 1965; COD 9008105). The relaxed volume is 1.6% larger. In the measured cell, the relaxed fractional coordinates put every atom within 0.01 Å of its measured place."], "notes_on_the_results": {"notes": ["Relaxed PbMoO₄: space group I4_1/a, 12 atoms in the primitive cell, 15.12 Å³ per atom, 6.72 g/cm³", "Neighbours: Pb has 8 O (4 at 2.62 and 4 at 2.64 Å) [PbO₈ triangular dodecahedron]. Mo has 4 O at 1.78 Å [MoO₄ tetrahedron]. O has 1 Mo at 1.78 Å and 2 Pb at 2.62 and 2.64 Å. The shortest Pb–Mo distance is 3.86 Å.", "Formation energy: −1.863 eV per atom, from fcc Pb (space group Fm-3m), bcc Mo (space group Im-3m) and O₂ molecules.", "D3's coefficients for Mo aren't steady in this crystal. As its lengths go from 85% to 102%, their change moves D3's energy by 47 meV per atom, by the program s-dftd3. In our tests of HSE06+D3, crystals in which it moved by over 8 meV per atom typically came out 2% larger in volume than in r²SCAN+rVV10, and others 3% smaller. So this cell and its energy may be false.", "Magnetism: no moments survive from a start with parallel spins.", "Band gap (PBE+D3): 2.70 eV, indirect, from a point near k = (0.34, 0.4, 0) to a point near k = (0.47, 0.03, 0.08). The least direct gap is 2.82 eV, at a point near k = (0.47, 0.02, 0). Spin–orbit coupling, which is left out, may narrow this gap. In our tests on 186 insulators with lead, pooled over methods from PBE and r²SCAN to hybrids and G₀W₀, it took 0.3 eV off the gap in the median, and up to 1.4. Here k is in the reciprocal axes of the conventional cell."], "on_the_method": {"caveats": ["D3's coefficients for Mo aren't steady in this crystal. As its lengths go from 85% to 102%, their change moves D3's energy by 47 meV per atom, by the program s-dftd3. In our tests of HSE06+D3, crystals in which it moved by over 8 meV per atom typically came out 2% larger in volume than in r²SCAN+rVV10, and others 3% smaller. So this cell and its energy may be false.", "D3's coefficients change steeply with this crystal's size, which may have given it a false cell, energy, modulus or magnetic order."]}}, "run_times": {"this_calculation": ["PBE+D3 single point (12 atoms, 75 k-points, spin-polarised): 18 s on 4 vCPUs (Intel Xeon).", "PBE+D3 relaxation (12 atoms, 75 k-points, 7 steps): 24 s on 4 vCPUs (Intel Xeon).", "PBE+D3 relaxation (12 atoms, 200 k-points, 2 steps): 13 s on 16 vCPUs (Intel Xeon).", "PBE+D3 single point with band energies, 3 runs (12 atoms, 75 k-points): from 8 s (bands at 15 k-points) to 15 s (bands at 42 k-points) on 4 vCPUs (Intel Xeon), summing to 37 s.", "s-dftd3, D3 dispersion energies at several volumes (12 atoms): 1 s on 4 vCPUs (AMD EPYC).", "Together these used 8.8 vCPU-minutes."]}}